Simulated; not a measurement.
{"formula": "Zr2WSi2", "space_group": "P4/mbm", "property": "orbital make-up of the electronic states", "method": {"name": "r²SCAN, with Löwdin's projections of the states", "program": "our DFT code", "known_error": "In our tests on 61 crystals, our DFT code and VASP agreed within 0.05 eV on a centre and 1 point on a share nine times in ten, but another choice of orbitals often changes a share by 10 to 60% of itself, and typically moves a centre by 0.1 eV, or by 0.3 for an early metal's d and 0.7 for a metal's p."}, "notes": ["Our DFT code projects the states on free atoms' orbitals, made orthogonal by Löwdin's method, and our own script averages over energy, so counts and shares are approximate.", "A shell's centre is the mean energy of the middle 80% of its filled states, over all its element's atoms, and its marks are the means around their 10% and 90% points. Its count includes its share of the bonds, so a formally empty shell has one too.", "Energies are from the Fermi level, and states are counted down to −17 eV. A shell may have gaps between its marks, so its centre is a mean and needn't be a level. Weight in a distant band can pull a mark far out, and the centre too.", "Densities of states are of both spins, and are converged to about 5%, except beside narrow peaks and in dips. Those at the Fermi level are averaged over about 0.1 eV, so beside a steep edge they take in its tail.", "The rest of the states lies in shells that aren't named, such as most elements' outer s, or in no orbital, as between the atoms. Most metals' empty p shells aren't projected on, so their neighbours' counts and shares take in part of that weight.", "These states are calculated without spin–orbit coupling, which would split W 5d."], "structure": {"cell": {"a": 6.699, "c": 3.794}, "sites": [["Zr", "4g", 0.1748, 0.6748, 0], ["W", "2b", 0, 0, 0.5], ["Si", "4h", 0.372, 0.872, 0.5]], "relaxed_in": "r²SCAN", "starting_structure": "a calculated one from the Alexandria database"}, "values": {"filled_shells": {"Zr 4d": {"electrons_per_atom": 3.2, "centre_eV": -2.62, "lower_mark_eV": -6.6, "upper_mark_eV": -0.8}, "W 5d": {"electrons_per_atom": 5.1, "centre_eV": -2.12, "lower_mark_eV": -4.8, "upper_mark_eV": -0.7}, "Si 3p": {"electrons_per_atom": 2.9, "centre_eV": -3.66, "lower_mark_eV": -6.5, "upper_mark_eV": -1.8}}, "states_at_the_fermi_level_per_eV_per_atom": 0.28, "mean_states_per_eV_per_atom_in_ranges_from_the_fermi_level": {"−1.5 to 0 eV": 0.55, "−0.3 to 0 eV": 0.3, "0 to 0.3 eV": 0.34, "0 to 1.5 eV": 0.49}, "shares_at_the_fermi_level_percent": {"Zr 4d": 42, "W 5d": 42, "Si 3p": 10, "the rest": 6}, "states_at_the_fermi_level_per_eV_per_atom_of_its_element": {"Zr 4d": 0.3, "W 5d": 0.59, "Si 3p": 0.07}}, "ground_state": {"method": "r²SCAN", "program": "our DFT code", "energy_above_hull_meV_per_atom": 27, "magnetic_order": "none"}, "notes_on_the_results": {"notes": ["Within 1.5 eV of the Fermi level the density of states, per eV and atom and averaged over about 0.1 eV, is highest (0.94) at −1.35 eV. It stays above half of that from −2.33 to −0.83 eV, which reaches beyond those 1.5 eV. Within 1.5 eV of the Fermi level it is lowest (0.26) at −0.05 eV."]}, "run_times": {"this_property": ["Our DFT code, r²SCAN single point with density of states (10 atoms, 324 k-points, 1,700-point k-mesh for the density of states): 15 s on 16 vCPUs (AMD EPYC)."]}}